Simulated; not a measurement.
{"formula": "CuSc2NpO8", "space_group": "C2/m", "property": "band gap", "method": {"name": "HSE06, without phonons or spin–orbit coupling, but for the values that name the coupling", "program": "dft", "known_error": "In our three tests on gaps that end in an empty f level, HSE06 without spin–orbit coupling lay 0 to 1.1 eV above the measured optical gap."}, "notes": ["If this gap lies between the filled and the empty d levels of Cu, HSE06 may overstate it, since in pyrite it sets such levels over 1 eV farther apart than GW does (Zhang and Jiang, 2021, Front. Chem. 9, 747972).", "HSE06's band edges were sought on its k-mesh, at points where the ground state's bands lie at or near their edges, and where its own levels pointed to a narrower gap. So a place that symmetry doesn't fix is usually taken from those bands, and is only rough.", "The change that spin–orbit coupling makes to the gap is from HSE06 made self-consistent with it.", "Coordinates of k are in the reciprocal axes of the conventional cell."], "caution": "Some of these results are doubtful; see the notes after them.", "structure": {"cell": {"a": 6.999, "b": 6.465, "c": 6.535, "beta": 97.35}, "sites": [["Cu", "2a", 0, 0, 0], ["Sc", "4i", 0.4658, 0, 0.227], ["Np", "2c", 0, 0, 0.5], ["O", "4g", 0, 0.2901, 0], ["O", "4h", 0, 0.3052, 0.5], ["O", "4i", 0.172, 0, 0.2355], ["O", "4i", 0.2142, 0, 0.6988]], "relaxed_in": "r²SCAN", "starting_structure": "a calculated one from the Alexandria database"}, "values": {"band_gap_eV": 1.83, "gap_type": "indirect", "valence_top_at": "near k = (0.24, 0, −0.19)", "conduction_bottom_at": "zone-boundary point k = (1, 0, −0.5)", "least_direct_gap_eV": 2.08, "least_direct_gap_at": "near k = (0.66, 0, −0.39)", "band_gap_with_spin_orbit_eV": 1.82, "least_direct_gap_with_spin_orbit_eV": 2.05}, "ground_state": {"method": "r²SCAN", "program": "dft", "energy_above_hull_meV_per_atom": 109, "band_gap_eV": 0.59, "band_gap_with_spin_orbit_eV": 0.54, "magnetic_order": "none"}, "run_times": {"this_property": ["HSE06 single point with band energies, 2 runs (12 atoms): 41 s (30 k-points, bands at 3 k-points) and 3.4 min (108 k-points, bands at 5 k-points) on 16 vCPUs (Intel Xeon).", "HSE06+SOC single point with band energies (12 atoms, 30 k-points, bands at 3 k-points): 1.7 min on 16 vCPUs (AMD EPYC).", "Together these used 93 vCPU-minutes."]}}